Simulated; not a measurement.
{"formula": "AgGa5S8", "space_group": "P-42m", "property": "orbital make-up of the electronic states", "method": {"name": "r²SCAN, with Löwdin's projections of the states", "program": "our DFT code", "known_error": "In our tests on 61 crystals, our DFT code and VASP agreed within 0.05 eV on a centre and 1 point on a share nine times in ten, but another choice of orbitals often changes a share by 10 to 60% of itself, and typically moves a centre by 0.1 eV, or by 0.3 for an early metal's d and 0.7 for a metal's p."}, "notes": ["Our DFT code projects the states on free atoms' orbitals, made orthogonal by Löwdin's method, and our own script averages over energy, so counts and shares are approximate.", "A shell's centre is the mean energy of the middle 80% of its filled states, over all its element's atoms, and its marks are the means around their 10% and 90% points. Its count includes its share of the bonds, so a formally empty shell has one too.", "Energies are from the valence-band top, and states are counted down to −12 eV, or −17 for Ga 4s, Ga 4p and S 3p. A shell may have gaps between its marks, so its centre is a mean and needn't be a level. Weight in a distant band can pull a mark far out, and the centre too.", "The shares of the highest filled and the lowest empty state are means over any states that are degenerate with them. Those within 0.3 eV can differ, since a flatter band nearby can outweigh that state.", "The rest of the states lies in shells that aren't named, such as most elements' outer s, or in no orbital, as between the atoms. Most metals' empty p shells aren't projected on, so their neighbours' counts and shares take in part of that weight.", "The remaining notes are on the crystal's structure and ground state.", "r²SCAN puts Cu's and Ag's filled d levels too high, so such a compound's gap is typically 0.6 to 1.1 eV too narrow, and can close."], "structure": {"cell": {"a": 5.202, "c": 11.288}, "sites": [["Ag", "1a", 0, 0, 0], ["Ga", "1b", 0.5, 0.5, 0.5], ["Ga", "4m", 0, 0.5, 0.2602], ["S", "4n", 0.2391, 0.2391, 0.3892], ["S", "4n", 0.2624, 0.2624, 0.854]], "relaxed_in": "r²SCAN", "starting_structure": "a calculated one, made by putting other elements into a structure from the Materials Project or the Crystallography Open Database and relaxing it with the learned potential PET-OMat"}, "values": {"filled_shells": {"Ag 4d": {"electrons_per_atom": 9.8, "centre_eV": -2.87, "lower_mark_eV": -4.2, "upper_mark_eV": -1.0}, "Ga 4s": {"electrons_per_atom": 1.0, "centre_eV": -8.21, "lower_mark_eV": -14.1, "upper_mark_eV": -4.9}, "Ga 4p": {"electrons_per_atom": 1.7, "centre_eV": null, "lower_mark_eV": null, "upper_mark_eV": -2.5}, "S 3p": {"electrons_per_atom": 4.6, "centre_eV": -3.29, "lower_mark_eV": -6.4, "upper_mark_eV": -1.1}}, "shares_within_0.3_eV_of_the_valence_band_top_percent": {"S 3p": 78, "Ag 4d": 17, "Ga 4p": 2, "the rest": 2}, "shares_within_0.3_eV_of_the_conduction_band_bottom_percent": {"Ga 4s": 43, "S 3p": 25, "Ga 4p": 2, "Ag 4d": 1, "the rest": 30}, "shares_of_the_highest_filled_state_percent": {"S 3p": 82, "Ag 4d": 16, "the rest": 2}, "shares_of_the_lowest_empty_state_percent": {"Ga 4s": 44, "S 3p": 22, "Ag 4d": 1, "the rest": 33}}, "ground_state": {"method": "r²SCAN", "program": "our DFT code", "energy_above_hull_meV_per_atom": 6, "magnetic_order": "none"}, "notes_on_the_results": {"notes": ["Part of Ga 4p lies far down, among the s bands, which pull its lower mark down to −13.8 eV, and can pull its centre too, which comes out at −6.72 eV, so neither is given as a value."]}, "run_times": {"this_property": ["Our DFT code, r²SCAN single point with density of states (14 atoms, 75 k-points, 605-point k-mesh for the density of states): 19 s on 16 vCPUs (AMD EPYC)."]}}